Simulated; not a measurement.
{"material": "PdGe on ZnSe(001)", "family": "semiconductors under one contact", "design": {"semiconductor": "ZnSe", "face": "(001)", "contact": "PdGe"}, "name": "PdGe on ZnSe(001)", "semiconductor": "ZnSe", "semiconductor_face": "(001)", "contact": "PdGe", "contact_structure": "MnP type", "contact_space_group": "Pnma", "spin": "none, so any magnetic order is left out", "terminating_element": null, "segregated_element": null, "method": "Periodic cells of alternating semiconductor and contact, each with two interfaces and its own orientation of the contact, which takes the strain. The learned potential PET-MAD chose each cell's endings and arrangement. Our DFT code then relaxed all but the semiconductor's middle in r²SCAN (PAW, 480 eV). A barrier joins r²SCAN's Fermi level to the bulk's HSE06 band edges through the electrostatic potential in that middle, with spin–orbit coupling in the valence edge. It and the interface energy are means of the cell's two interfaces. The interface energy is against the bulk semiconductor and the strained contact, whose strain energy is the learned potential's, at the chemical potentials given, which are in the middle of any range that is left free, and against the pure element for any added atoms. That with no reservoir has each cell at the potentials that favour it least, of those that the two crystals allow. A relaxation has settled once its forces are under 0.12 eV/Å and the next step promises under 0.03 eV, or once they are under 0.35 eV/Å and two steps have gained under 0.03 eV.", "check_against_measurements": {"summary": "The calculated electron barriers were compared with 84 published values, for cleanly laid metals and a few silicides on 16 semiconductors, and their difference between two semiconductors under one contact was 0.42 eV off (root mean square), or 0.38 eV without two partly finished cases. Diamond, SiC, GaN and ZnO were then set aside, as their barriers had been 0.6 to 1.2 eV off in separate checks of changing the contact, and on the other eleven it was 0.30 eV off, against 0.58 eV for predicting none, with barriers that were 0.16 eV too low on average, and nearly 0.4 eV on ZnS, ZnTe and CdTe. The difference between two contacts on one III–V crystal was worse than predicting none, and so was that between two nitrides or other such compounds on Si or Ge. On Ge, counting a later comparison, six of the seven contacts that were calculated under 0.35 eV measure 0.49 to 0.60. The ordered alloys, InAs, GaSb, AlSb, AlP, BP, BAs, BeTe, CdSe, the polar faces of CdS, compound contacts on any of these but Si and Ge, hole barriers, interface energies and the effect of changing the face are unchecked.", "properties": {"electron barrier": {"bar": "missed, with an error in a change of 0.42 eV, against a bar of 0.40 and 1.50 for predicting no change, once two partly finished cases are counted", "least_change_taken_as_resolved": "0.45 eV"}}, "failed": {"a barrier's change between two contacts on one III–V crystal": "an error in a change of 0.22 eV, against a bar of 0.40 and 0.17 for predicting no change", "a barrier's change between two nitrides or other such compounds on Si or Ge": "an error in a change of 0.36 eV, against a bar of 0.40 and 0.26 for predicting no change"}}, "notes": ["every interface is clean and at 0 K; the search lets the outer 3 to 4 Å of each crystal mix, which for a reactive metal can take up most or all of the contact, as that may be only 11 Å thick", "the search is short and can miss the lowest arrangement, and the barriers have no image lowering or band bending", "the k-mesh is shifted to leave out the zone's centre, so states at a band's very edge aren't sampled; a negative barrier means that the Fermi level lies in the band, and its size is rough", "VASP supplied the band edges' small steps from the k-mesh to the true extrema, and the spin–orbit shift"], "caution": "Some of these results are doubtful; see the notes after them.", "electron_barrier_eV": 1.26, "hole_barrier_eV": 1.03, "hse06_band_gap_eV": 2.29, "interface_energy_J_per_m2": 1.01, "interface_energy_with_no_reservoir_J_per_m2": 1.66, "values_are": "means over the cells", "cells_without_a_result": 0, "barrier_standard_error_eV": 0.07, "barrier_standard_error_is": "from the 0.14 eV by which such a contact's cells usually scatter", "chemical_potentials_against_the_elements_eV": {"Zn": -0.85, "Se": -0.85, "Pd": -0.42, "Ge": -0.42}, "cells": [{"contact_face": "(001)", "contact_strains_percent": [6.2, -1.9], "area_angstrom2": 64.2, "formula": "Ge31Pd36Se32Zn29", "electron_barrier_eV": 1.21, "hole_barrier_eV": 1.08, "interface_energy_J_per_m2": 1.1, "k_mesh": [6, 2, 1], "largest_force_eV_per_angstrom": 0.067, "relaxation_settled": true, "thickest_mixed_layer_angstrom": 0.0, "contact_atoms": 67, "contact_atoms_over_3.6_angstrom_from_the_semiconductors": 48, "structure_from_the_learned_potential": {"lattice_angstrom": [[4.007, 4.007, 0.0], [-8.015, 8.015, 0.0], [0.732, -1.935, 39.419]], "species": ["Pd", "Pd", "Pd", "Ge", "Ge", "Ge", "Ge", "Ge", "Ge", "Pd", "Pd", "Pd", "Pd", "Pd", "Pd", "Zn", "Se", "Se", "Se", "Se", "Zn", "Zn", "Zn", "Zn", "Se", "Se", "Se", "Se", "Zn", "Zn", "Zn", "Zn", "Se", "Se", "Se", "Se", "Zn", "Zn", "Zn", "Zn", "Se", "Se", "Se", "Se", "Zn", "Zn", "Zn", "Zn", "Se", "Se", "Se", "Se", "Zn", "Zn", "Zn", "Zn", "Se", "Se", "Se", "Se", "Zn", "Zn", "Zn", "Zn", "Se", "Se", "Se", "Se", "Zn", "Zn", "Zn", "Zn", "Se", "Se", "Se", "Se", "Ge", "Pd", "Pd", "Pd", "Pd", "Pd", "Pd", "Ge", "Ge", "Ge", "Ge", "Ge", "Ge", "Pd", "Pd", "Pd", "Pd", "Pd", "Pd", "Ge", "Ge", "Ge", "Ge", "Ge", "Ge", "Pd", "Pd", "Pd", "Pd", "Pd", "Pd", "Ge", "Ge", "Ge", "Ge", "Ge", "Ge", "Pd", "Pd", "Pd", "Pd", "Pd", "Pd", "Ge", "Ge", "Ge", "Ge", "Ge", "Ge", "Pd", "Pd", "Pd"], "cartesian_positions_angstrom": [[-6.148, 6.662, -13.408], [-3.382, 3.902, -13.354], [-0.77, 1.3, -13.24], [-1.98, 8.076, -12.814], [0.726, 5.41, -12.581], [-4.699, 10.72, -12.564], [-4.84, 7.902, -11.641], [-2.188, 5.183, -11.552], [0.458, 2.477, -11.44], [-4.664, 5.426, -11.227], [-7.315, 7.939, -11.002], [-2.027, 2.712, -10.877], [-2.683, 7.409, -10.592], [-0.086, 4.733, -10.372], [-5.355, 9.906, -10.274], [-2.516, 10.004, -9.488], [2.074, 4.004, -8.79], [-1.934, 3.899, -8.57], [-6.058, 8.159, -8.416], [-1.984, 7.983, -8.268], [0.118, 3.935, -7.244], [3.878, 4.125, -7.108], [-3.852, 3.972, -7.066], [-4.042, 8.014, -6.966], [-0.002, 2.047, -5.651], [0.025, 5.941, -5.705], [-4.005, 5.975, -5.642], [-4.027, 10.091, -5.674], [-6.011, 6.011, -4.25], [2.004, 2.004, -4.25], [-2.004, 2.004, -4.25], [-2.004, 6.011, -4.25], [-6.011, 8.014, -2.834], [2.004, 4.007, -2.834], [-2.004, 4.007, -2.834], [-2.004, 8.014, -2.834], [0.0, 8.014, -1.417], [-4.007, 8.014, -1.417], [4.007, 4.007, -1.417], [0.0, 4.007, -1.417], [-4.007, 6.011, 0.0], [-4.007, 10.018, 0.0], [0.0, 2.004, 0.0], [0.0, 6.011, 0.0], [-2.004, 2.004, 1.417], [-2.004, 6.011, 1.417], [-2.004, 10.018, 1.417], [2.004, 2.004, 1.417], [-2.004, 4.007, 2.834], [-2.004, 8.014, 2.834], [-6.011, 8.014, 2.834], [2.004, 4.007, 2.834], [4.007, 4.007, 4.25], [0.0, 4.007, 4.25], [0.0, 8.014, 4.25], [-4.007, 8.014, 4.25], [-0.023, 2.008, 5.664], [0.002, 6.008, 5.67], [-3.995, 6.008, 5.673], [-4.012, 10.016, 5.665], [1.988, 2.025, 7.065], [-6.008, 6.039, 7.07], [-1.992, 5.931, 7.1], [-2.016, 2.027, 7.113], [-1.961, 7.993, 8.431], [-6.096, 8.05, 8.491], [1.958, 4.012, 8.496], [-1.949, 3.974, 8.603], [-3.997, 8.061, 9.72], [-0.018, 7.851, 9.929], [-0.116, 0.129, 9.954], [0.088, 3.905, 10.108], [-4.072, 6.037, 11.085], [-4.093, 10.019, 11.227], [0.076, 5.947, 11.445], [0.024, 1.933, 11.616], [-6.012, 6.624, 12.556], [-5.892, 9.251, 13.09], [-0.757, 4.07, 13.256], [-3.304, 6.626, 13.437], [1.288, 5.99, 13.751], [-4.064, 11.337, 13.958], [-1.446, 8.722, 14.05], [1.46, 3.477, 14.336], [-1.145, 6.17, 14.459], [-3.919, 8.786, 14.506], [-6.753, 8.718, 15.458], [-1.453, 3.266, 15.459], [-4.065, 5.964, 15.665], [0.052, 7.409, 16.238], [-2.7, 10.141, 16.267], [2.641, 4.772, 16.129], [-1.924, 5.359, 16.937], [-4.683, 8.112, 16.91], [0.654, 2.76, 16.837], [-2.095, 7.978, 17.532], [-4.807, 10.707, 17.522], [0.602, 5.29, 17.549], [-3.236, 4.116, 18.653], [-5.934, 6.814, 18.641], [-0.598, 1.462, 18.572], [-3.363, 6.705, 19.266], [-6.059, 9.399, 19.241], [-0.658, 4.0, 19.281], [-1.351, 8.704, 19.967], [-4.048, 11.395, 19.954], [1.34, 6.012, 19.985], [-1.245, 6.124, 20.598], [-3.943, 8.821, 20.583], [1.425, 3.457, 20.628], [-4.103, 5.975, 21.706], [-6.763, 8.649, 21.664], [-1.399, 3.287, 21.714], [0.024, 7.398, 22.33], [-2.679, 10.102, 22.312], [2.717, 4.72, 22.344], [-1.985, 5.405, 23.03], [-4.69, 8.105, 23.019], [0.722, 2.708, 23.042], [-2.103, 7.987, 23.636], [-4.751, 10.646, 23.73], [0.601, 5.289, 23.668], [-3.245, 4.126, 24.77], [-5.982, 6.842, 24.755], [-0.544, 1.432, 24.777], [-3.411, 6.732, 25.349], [-6.033, 9.376, 25.466], [-0.647, 3.982, 25.376]]}, "structure_relaxed_in_r2scan": {"lattice_angstrom": [[4.007, 4.007, 0.0], [-8.015, 8.015, 0.0], [0.739, -1.919, 39.391]], "species": ["Pd", "Pd", "Pd", "Ge", "Ge", "Ge", "Ge", "Ge", "Ge", "Pd", "Pd", "Pd", "Pd", "Pd", "Pd", "Zn", "Se", "Se", "Se", "Se", "Zn", "Zn", "Zn", "Zn", "Se", "Se", "Se", "Se", "Zn", "Zn", "Zn", "Zn", "Se", "Se", "Se", "Se", "Zn", "Zn", "Zn", "Zn", "Se", "Se", "Se", "Se", "Zn", "Zn", "Zn", "Zn", "Se", "Se", "Se", "Se", "Zn", "Zn", "Zn", "Zn", "Se", "Se", "Se", "Se", "Zn", "Zn", "Zn", "Zn", "Se", "Se", "Se", "Se", "Zn", "Zn", "Zn", "Zn", "Se", "Se", "Se", "Se", "Ge", "Pd", "Pd", "Pd", "Pd", "Pd", "Pd", "Ge", "Ge", "Ge", "Ge", "Ge", "Ge", "Pd", "Pd", "Pd", "Pd", "Pd", "Pd", "Ge", "Ge", "Ge", "Ge", "Ge", "Ge", "Pd", "Pd", "Pd", "Pd", "Pd", "Pd", "Ge", "Ge", "Ge", "Ge", "Ge", "Ge", "Pd", "Pd", "Pd", "Pd", "Pd", "Pd", "Ge", "Ge", "Ge", "Ge", "Ge", "Ge", "Pd", "Pd", "Pd"], "cartesian_positions_angstrom": [[-6.139, 6.633, -13.365], [-3.407, 3.903, -13.316], [-0.761, 1.263, -13.222], [-1.966, 8.081, -12.839], [0.704, 5.405, -12.577], [-4.681, 10.713, -12.568], [-4.822, 7.929, -11.632], [-2.154, 5.121, -11.535], [0.449, 2.522, -11.48], [-4.678, 5.443, -11.2], [-7.299, 7.938, -10.973], [-2.028, 2.653, -10.87], [-2.64, 7.386, -10.614], [-0.052, 4.717, -10.35], [-5.357, 9.944, -10.281], [-2.521, 10.02, -9.462], [2.062, 4.028, -8.794], [-1.932, 3.929, -8.563], [-6.082, 8.182, -8.409], [-1.978, 8.011, -8.286], [0.11, 3.942, -7.232], [3.866, 4.119, -7.082], [-3.837, 3.975, -7.059], [-4.049, 8.017, -6.982], [-0.004, 2.048, -5.642], [0.023, 5.947, -5.704], [-4.002, 5.987, -5.652], [-4.034, 10.083, -5.674], [-6.011, 6.011, -4.25], [2.004, 2.004, -4.25], [-2.004, 2.004, -4.25], [-2.004, 6.011, -4.25], [-6.011, 8.014, -2.834], [2.004, 4.007, -2.834], [-2.004, 4.007, -2.834], [-2.004, 8.014, -2.834], [0.0, 8.014, -1.417], [-4.007, 8.014, -1.417], [4.007, 4.007, -1.417], [0.0, 4.007, -1.417], [-4.007, 6.011, 0.0], [-4.007, 10.018, 0.0], [0.0, 2.004, 0.0], [0.0, 6.011, 0.0], [-2.004, 2.004, 1.417], [-2.004, 6.011, 1.417], [-2.004, 10.018, 1.417], [2.004, 2.004, 1.417], [-2.004, 4.007, 2.834], [-2.004, 8.014, 2.834], [-6.011, 8.014, 2.834], [2.004, 4.007, 2.834], [4.007, 4.007, 4.25], [0.0, 4.007, 4.25], [0.0, 8.014, 4.25], [-4.007, 8.014, 4.25], [-0.02, 2.008, 5.662], [0.001, 6.007, 5.672], [-3.996, 6.007, 5.677], [-4.005, 10.017, 5.666], [1.991, 2.029, 7.06], [-6.006, 6.039, 7.08], [-1.993, 5.93, 7.104], [-2.013, 2.025, 7.108], [-1.953, 7.99, 8.442], [-6.08, 8.062, 8.49], [1.966, 4.011, 8.492], [-1.946, 3.968, 8.596], [-3.986, 8.07, 9.743], [-0.003, 7.837, 9.933], [-0.098, 0.122, 9.944], [0.093, 3.902, 10.097], [-4.061, 6.024, 11.087], [-4.073, 10.04, 11.241], [0.046, 5.932, 11.451], [-0.007, 1.941, 11.619], [-5.99, 6.683, 12.532], [-5.937, 9.264, 13.086], [-0.754, 4.051, 13.25], [-3.353, 6.597, 13.477], [1.33, 5.979, 13.764], [-4.069, 11.341, 13.975], [-1.48, 8.731, 14.025], [1.453, 3.463, 14.354], [-1.123, 6.161, 14.428], [-3.951, 8.794, 14.522], [-6.76, 8.723, 15.472], [-1.446, 3.278, 15.46], [-4.091, 5.94, 15.709], [0.046, 7.413, 16.218], [-2.682, 10.12, 16.261], [2.659, 4.76, 16.136], [-1.934, 5.368, 16.944], [-4.685, 8.106, 16.917], [0.652, 2.766, 16.864], [-2.085, 7.985, 17.552], [-4.802, 10.698, 17.545], [0.614, 5.307, 17.566], [-3.26, 4.119, 18.638], [-5.942, 6.808, 18.646], [-0.609, 1.457, 18.578], [-3.358, 6.708, 19.263], [-6.055, 9.389, 19.247], [-0.682, 4.019, 19.271], [-1.353, 8.71, 19.973], [-4.046, 11.39, 19.965], [1.319, 6.032, 19.986], [-1.26, 6.127, 20.609], [-3.95, 8.816, 20.598], [1.414, 3.457, 20.619], [-4.093, 5.98, 21.674], [-6.768, 8.654, 21.66], [-1.397, 3.297, 21.686], [0.026, 7.399, 22.302], [-2.666, 10.089, 22.306], [2.696, 4.729, 22.326], [-1.989, 5.412, 23.017], [-4.672, 8.094, 23.004], [0.709, 2.721, 23.028], [-2.08, 7.993, 23.626], [-4.746, 10.654, 23.71], [0.593, 5.306, 23.655], [-3.249, 4.119, 24.72], [-5.972, 6.842, 24.722], [-0.558, 1.429, 24.741], [-3.402, 6.736, 25.333], [-6.04, 9.379, 25.434], [-0.664, 3.995, 25.349]]}}, {"contact_face": "(001)", "contact_strains_percent": [-1.9, -4.4], "area_angstrom2": 96.3, "formula": "Ge50Pd60Se54Zn48", "electron_barrier_eV": 1.33, "hole_barrier_eV": 0.96, "interface_energy_J_per_m2": 0.9, "k_mesh": [6, 2, 1], "largest_force_eV_per_angstrom": 0.052, "relaxation_settled": true, "thickest_mixed_layer_angstrom": 0.0, "contact_atoms": 110, "contact_atoms_over_3.6_angstrom_from_the_semiconductors": 84, "structure_from_the_learned_potential": {"lattice_angstrom": [[4.007, 4.007, 0.0], [-12.022, 12.022, 0.0], [0.917, -0.609, 42.746]], "species": ["Pd", "Pd", "Pd", "Pd", "Pd", "Ge", "Ge", "Ge", "Ge", "Ge", "Ge", "Ge", "Ge", "Ge", "Ge", "Pd", "Pd", "Pd", "Pd", "Pd", "Pd", "Pd", "Pd", "Pd", "Pd", "Se", "Se", "Se", "Se", "Se", "Se", "Zn", "Zn", "Zn", "Zn", "Zn", "Zn", "Se", "Se", "Se", "Se", "Se", "Se", "Zn", "Zn", "Zn", "Zn", "Zn", "Zn", "Se", "Se", "Se", "Se", "Se", "Se", "Zn", "Zn", "Zn", "Zn", "Zn", "Zn", "Se", "Se", "Se", "Se", "Se", "Se", "Zn", "Zn", "Zn", "Zn", "Zn", "Zn", "Se", "Se", "Se", "Se", "Se", "Se", "Zn", "Zn", "Zn", "Zn", "Zn", "Zn", "Se", "Se", "Se", "Se", "Se", "Se", "Zn", "Zn", "Zn", "Zn", "Zn", "Zn", "Se", "Se", "Se", "Se", "Se", "Se", "Zn", "Zn", "Zn", "Zn", "Zn", "Zn", "Se", "Se", "Se", "Se", "Se", "Se", "Zn", "Zn", "Zn", "Zn", "Zn", "Zn", "Se", "Se", "Se", "Se", "Se", "Se", "Pd", "Pd", "Pd", "Pd", "Pd", "Pd", "Pd", "Pd", "Pd", "Pd", "Ge", "Ge", "Ge", "Ge", "Ge", "Ge", "Ge", "Ge", "Ge", "Ge", "Pd", "Pd", "Pd", "Pd", "Pd", "Pd", "Pd", "Pd", "Pd", "Pd", "Ge", "Ge", "Ge", "Ge", "Ge", "Ge", "Ge", "Ge", "Ge", "Ge", "Pd", "Pd", "Pd", "Pd", "Pd", "Pd", "Pd", "Pd", "Pd", "Pd", "Ge", "Ge", "Ge", "Ge", "Ge", "Ge", "Ge", "Ge", "Ge", "Ge", "Pd", "Pd", "Pd", "Pd", "Pd", "Pd", "Pd", "Pd", "Pd", "Pd", "Ge", "Ge", "Ge", "Ge", "Ge", "Ge", "Ge", "Ge", "Ge", "Ge", "Pd", "Pd", "Pd", "Pd", "Pd"], "cartesian_positions_angstrom": [[-1.283, 9.002, -16.157], [-6.051, 13.867, -16.174], [3.579, 4.287, -16.123], [1.174, 6.678, -16.099], [-3.62, 11.528, -16.059], [-8.505, 13.834, -15.365], [-1.291, 6.579, -15.28], [-6.048, 11.474, -15.217], [1.126, 4.271, -15.22], [-3.729, 9.011, -15.249], [-4.101, 6.197, -14.437], [0.846, 1.528, -14.355], [-8.982, 10.978, -14.293], [-1.643, 3.88, -14.298], [-6.302, 8.73, -14.225], [-2.467, 10.312, -13.644], [2.501, 5.489, -13.603], [-7.366, 15.166, -13.632], [-4.671, 12.646, -13.521], [-0.051, 7.838, -13.57], [-9.144, 13.046, -13.111], [-6.906, 10.873, -13.032], [-2.147, 5.918, -13.053], [0.4, 3.552, -12.977], [-4.256, 8.076, -12.951], [0.109, 5.893, -11.613], [-4.033, 10.128, -11.458], [-7.913, 14.135, -11.274], [-0.086, 1.779, -11.238], [-4.025, 6.146, -11.246], [-8.08, 9.679, -11.164], [-1.887, 6.034, -10.027], [2.019, 2.038, -9.984], [-5.996, 9.976, -9.948], [-2.131, 10.017, -9.92], [1.965, 6.058, -9.885], [-10.012, 10.032, -9.79], [-2.017, 4.067, -8.535], [-1.96, 8.006, -8.54], [1.956, 4.02, -8.508], [-6.018, 11.969, -8.474], [-5.982, 7.994, -8.481], [-10.012, 12.076, -8.47], [3.98, 4.025, -7.102], [-3.965, 7.986, -7.1], [-8.004, 8.0, -7.082], [-0.025, 4.008, -7.086], [-3.998, 4.036, -7.088], [-8.014, 12.015, -7.057], [-8.018, 10.005, -5.655], [-8.015, 14.04, -5.667], [-4.001, 6.013, -5.651], [-3.999, 9.997, -5.671], [-0.01, 2.009, -5.663], [-0.002, 6.022, -5.675], [-2.004, 10.018, -4.25], [-6.011, 10.018, -4.25], [2.004, 6.011, -4.25], [-2.004, 6.011, -4.25], [-6.011, 14.025, -4.25], [2.004, 2.004, -4.25], [-6.011, 8.014, -2.834], [-6.011, 12.022, -2.834], [-2.004, 4.007, -2.834], [-2.004, 8.014, -2.834], [-10.018, 12.022, -2.834], [2.004, 4.007, -2.834], [0.0, 8.014, -1.417], [-4.007, 8.014, -1.417], [4.007, 4.007, -1.417], [0.0, 4.007, -1.417], [-4.007, 12.022, -1.417], [-8.014, 12.022, -1.417], [-4.007, 6.011, 0.0], [-4.007, 10.018, 0.0], [0.0, 2.004, 0.0], [0.0, 6.011, 0.0], [-8.014, 10.018, 0.0], [-8.014, 14.025, 0.0], [2.004, 6.011, 1.417], [-2.004, 6.011, 1.417], [-6.011, 14.025, 1.417], [2.004, 2.004, 1.417], [-2.004, 10.018, 1.417], [-6.011, 10.018, 1.417], [-2.004, 4.007, 2.834], [-2.004, 8.014, 2.834], [-10.018, 12.022, 2.834], [2.004, 4.007, 2.834], [-6.011, 8.014, 2.834], [-6.011, 12.022, 2.834], [4.007, 4.007, 4.25], [0.0, 4.007, 4.25], [-4.007, 12.022, 4.25], [-8.014, 12.022, 4.25], [0.0, 8.014, 4.25], [-4.007, 8.014, 4.25], [-0.011, 2.004, 5.677], [-0.002, 6.004, 5.651], [-8.034, 10.02, 5.668], [-8.023, 14.035, 5.665], [-3.99, 6.002, 5.671], [-3.998, 10.022, 5.654], [-6.009, 10.028, 7.053], [1.976, 5.999, 7.088], [-1.993, 10.01, 7.078], [2.003, 2.029, 7.091], [-10.04, 10.053, 7.104], [-1.977, 5.97, 7.096], [-6.075, 12.023, 8.474], [-5.967, 8.028, 8.465], [-1.994, 7.987, 8.476], [-10.034, 12.07, 8.519], [-1.999, 3.964, 8.534], [1.941, 4.02, 8.541], [-4.031, 12.008, 9.781], [-4.012, 4.138, 9.906], [-0.052, 0.038, 9.893], [-3.981, 8.011, 9.942], [-8.054, 11.997, 9.998], [-0.033, 3.899, 10.028], [-3.652, 10.088, 11.16], [-0.145, 6.04, 11.238], [-7.788, 14.109, 11.253], [-8.082, 9.902, 11.285], [-4.122, 6.038, 11.434], [0.092, 1.907, 11.616], [-2.091, 6.298, 12.94], [-9.587, 13.664, 12.98], [0.056, 4.184, 13.062], [-4.904, 8.96, 13.024], [-7.094, 11.226, 13.112], [-1.861, 2.088, 13.56], [-6.682, 6.73, 13.528], [-9.211, 9.431, 13.623], [-11.534, 11.575, 13.61], [-4.348, 4.523, 13.63], [-2.76, 8.35, 14.208], [-5.018, 11.038, 14.284], [2.095, 3.686, 14.303], [-7.584, 13.238, 14.384], [-0.214, 6.157, 14.429], [-3.035, 5.778, 15.234], [-10.316, 12.949, 15.228], [-5.507, 8.104, 15.213], [-0.615, 3.334, 15.282], [-7.87, 10.556, 15.358], [-5.55, 5.664, 16.048], [-0.701, 0.874, 16.099], [-10.331, 10.5, 16.133], [-7.906, 8.109, 16.165], [-3.039, 3.347, 16.157], [-3.555, 7.708, 16.787], [-5.86, 10.049, 16.839], [-8.397, 12.558, 16.857], [1.328, 2.859, 16.846], [-1.073, 5.318, 16.851], [-3.438, 10.135, 17.635], [-5.904, 12.526, 17.636], [-8.264, 14.981, 17.67], [1.363, 5.336, 17.643], [-1.074, 7.762, 17.62], [-4.794, 6.399, 18.503], [-7.169, 8.833, 18.576], [-9.6, 11.213, 18.568], [0.027, 1.608, 18.563], [-2.364, 4.047, 18.574], [-4.694, 8.835, 19.356], [-7.153, 11.291, 19.367], [-9.54, 13.687, 19.382], [0.095, 4.06, 19.359], [-2.358, 6.514, 19.348], [-6.721, 6.853, 20.101], [-9.132, 9.268, 20.125], [-11.538, 11.68, 20.131], [-1.932, 2.074, 20.112], [-4.332, 4.484, 20.112], [-2.776, 8.42, 20.942], [-5.179, 10.809, 20.892], [-7.585, 13.232, 20.929], [2.029, 3.618, 20.92], [-0.393, 6.025, 20.892], [-5.454, 8.134, 21.805], [-7.849, 10.547, 21.847], [-10.264, 12.96, 21.838], [-0.651, 3.341, 21.816], [-3.057, 5.756, 21.84], [-5.511, 5.69, 22.642], [-7.905, 8.075, 22.616], [-10.306, 10.499, 22.637], [-0.704, 0.888, 22.622], [-3.121, 3.289, 22.616], [-3.54, 7.719, 23.4], [-5.873, 10.062, 23.366], [-8.318, 12.52, 23.39], [1.295, 2.897, 23.371], [-1.094, 5.273, 23.372], [-3.438, 10.162, 24.227], [-5.862, 12.531, 24.165], [-8.252, 14.972, 24.188], [1.351, 5.35, 24.185], [-1.073, 7.726, 24.175], [-4.794, 6.432, 25.13], [-7.167, 8.798, 25.088], [-9.554, 11.27, 25.123], [0.01, 1.604, 25.085], [-2.361, 4.0, 25.094], [-4.742, 8.923, 25.942], [-7.07, 11.212, 25.898], [-9.593, 13.77, 25.898], [0.115, 4.034, 25.9], [-2.35, 6.436, 25.889]]}, "structure_relaxed_in_r2scan": {"lattice_angstrom": [[4.007, 4.007, 0.0], [-12.022, 12.022, 0.0], [0.861, -0.622, 42.67]], "species": ["Pd", "Pd", "Pd", "Pd", "Pd", "Ge", "Ge", "Ge", "Ge", "Ge", "Ge", "Ge", "Ge", "Ge", "Ge", "Pd", "Pd", "Pd", "Pd", "Pd", "Pd", "Pd", "Pd", "Pd", "Pd", "Se", "Se", "Se", "Se", "Se", "Se", "Zn", "Zn", "Zn", "Zn", "Zn", "Zn", "Se", "Se", "Se", "Se", "Se", "Se", "Zn", "Zn", "Zn", "Zn", "Zn", "Zn", "Se", "Se", "Se", "Se", "Se", "Se", "Zn", "Zn", "Zn", "Zn", "Zn", "Zn", "Se", "Se", "Se", "Se", "Se", "Se", "Zn", "Zn", "Zn", "Zn", "Zn", "Zn", "Se", "Se", "Se", "Se", "Se", "Se", "Zn", "Zn", "Zn", "Zn", "Zn", "Zn", "Se", "Se", "Se", "Se", "Se", "Se", "Zn", "Zn", "Zn", "Zn", "Zn", "Zn", "Se", "Se", "Se", "Se", "Se", "Se", "Zn", "Zn", "Zn", "Zn", "Zn", "Zn", "Se", "Se", "Se", "Se", "Se", "Se", "Zn", "Zn", "Zn", "Zn", "Zn", "Zn", "Se", "Se", "Se", "Se", "Se", "Se", "Pd", "Pd", "Pd", "Pd", "Pd", "Pd", "Pd", "Pd", "Pd", "Pd", "Ge", "Ge", "Ge", "Ge", "Ge", "Ge", "Ge", "Ge", "Ge", "Ge", "Pd", "Pd", "Pd", "Pd", "Pd", "Pd", "Pd", "Pd", "Pd", "Pd", "Ge", "Ge", "Ge", "Ge", "Ge", "Ge", "Ge", "Ge", "Ge", "Ge", "Pd", "Pd", "Pd", "Pd", "Pd", "Pd", "Pd", "Pd", "Pd", "Pd", "Ge", "Ge", "Ge", "Ge", "Ge", "Ge", "Ge", "Ge", "Ge", "Ge", "Pd", "Pd", "Pd", "Pd", "Pd", "Pd", "Pd", "Pd", "Pd", "Pd", "Ge", "Ge", "Ge", "Ge", "Ge", "Ge", "Ge", "Ge", "Ge", "Ge", "Pd", "Pd", "Pd", "Pd", "Pd"], "cartesian_positions_angstrom": [[-1.251, 9.011, -16.13], [-6.017, 13.871, -16.09], [3.613, 4.256, -16.092], [1.223, 6.645, -16.074], [-3.589, 11.489, -16.051], [-8.455, 13.842, -15.318], [-1.197, 6.641, -15.258], [-6.0, 11.465, -15.189], [1.191, 4.243, -15.2], [-3.66, 9.018, -15.259], [-3.992, 6.237, -14.472], [0.862, 1.544, -14.347], [-8.935, 10.93, -14.192], [-1.621, 3.88, -14.308], [-6.266, 8.698, -14.289], [-2.344, 10.259, -13.63], [2.522, 5.488, -13.547], [-7.347, 15.196, -13.567], [-4.604, 12.566, -13.45], [-0.046, 7.951, -13.462], [-9.115, 13.061, -13.087], [-6.825, 10.779, -13.019], [-2.036, 5.94, -13.065], [0.402, 3.576, -12.948], [-4.229, 8.104, -12.967], [0.117, 5.887, -11.574], [-4.054, 10.185, -11.5], [-7.923, 14.187, -11.241], [-0.108, 1.759, -11.235], [-4.046, 5.999, -11.346], [-8.076, 9.717, -11.127], [-1.914, 5.995, -10.037], [2.0, 2.05, -9.979], [-5.989, 9.997, -9.929], [-2.159, 10.044, -9.936], [1.976, 6.054, -9.834], [-10.029, 10.032, -9.762], [-2.031, 4.065, -8.506], [-1.996, 8.001, -8.588], [1.942, 4.01, -8.481], [-6.018, 11.976, -8.451], [-5.973, 7.997, -8.487], [-10.015, 12.088, -8.467], [3.98, 4.024, -7.097], [-3.967, 7.981, -7.102], [-7.994, 7.999, -7.079], [-0.037, 4.012, -7.063], [-4.039, 4.034, -7.106], [-8.023, 12.018, -7.047], [-8.017, 10.001, -5.658], [-8.015, 14.042, -5.665], [-4.006, 6.006, -5.662], [-3.996, 9.993, -5.676], [-0.014, 2.008, -5.66], [-0.009, 6.036, -5.676], [-2.004, 10.018, -4.25], [-6.011, 10.018, -4.25], [2.004, 6.011, -4.25], [-2.004, 6.011, -4.25], [-6.011, 14.025, -4.25], [2.004, 2.004, -4.25], [-6.011, 8.014, -2.834], [-6.011, 12.022, -2.834], [-2.004, 4.007, -2.834], [-2.004, 8.014, -2.834], [-10.018, 12.022, -2.834], [2.004, 4.007, -2.834], [0.0, 8.014, -1.417], [-4.007, 8.014, -1.417], [4.007, 4.007, -1.417], [0.0, 4.007, -1.417], [-4.007, 12.022, -1.417], [-8.014, 12.022, -1.417], [-4.007, 6.011, 0.0], [-4.007, 10.018, 0.0], [0.0, 2.004, 0.0], [0.0, 6.011, 0.0], [-8.014, 10.018, 0.0], [-8.014, 14.025, 0.0], [2.004, 6.011, 1.417], [-2.004, 6.011, 1.417], [-6.011, 14.025, 1.417], [2.004, 2.004, 1.417], [-2.004, 10.018, 1.417], [-6.011, 10.018, 1.417], [-2.004, 4.007, 2.834], [-2.004, 8.014, 2.834], [-10.018, 12.022, 2.834], [2.004, 4.007, 2.834], [-6.011, 8.014, 2.834], [-6.011, 12.022, 2.834], [4.007, 4.007, 4.25], [0.0, 4.007, 4.25], [-4.007, 12.022, 4.25], [-8.014, 12.022, 4.25], [0.0, 8.014, 4.25], [-4.007, 8.014, 4.25], [-0.021, 2.012, 5.678], [0.005, 6.009, 5.663], [-8.035, 10.021, 5.668], [-8.021, 14.04, 5.663], [-3.984, 6.001, 5.676], [-3.995, 10.022, 5.66], [-6.011, 10.036, 7.052], [1.979, 6.042, 7.106], [-1.991, 10.007, 7.082], [2.0, 2.044, 7.073], [-10.038, 10.054, 7.103], [-1.973, 5.98, 7.102], [-6.082, 12.029, 8.476], [-5.972, 8.031, 8.456], [-1.99, 7.986, 8.489], [-10.026, 12.089, 8.497], [-1.99, 4.003, 8.581], [1.949, 4.04, 8.517], [-4.028, 12.039, 9.772], [-4.029, 4.178, 9.929], [-0.045, 0.042, 9.858], [-3.993, 8.005, 9.936], [-8.065, 12.03, 9.993], [0.009, 3.94, 10.038], [-3.695, 10.092, 11.131], [-0.015, 6.066, 11.343], [-7.774, 14.144, 11.262], [-8.149, 9.936, 11.263], [-4.177, 6.065, 11.487], [0.106, 1.917, 11.596], [-2.118, 6.291, 12.972], [-9.61, 13.682, 12.969], [0.038, 4.093, 13.08], [-4.808, 8.898, 13.03], [-7.106, 11.208, 13.105], [-1.971, 2.1, 13.473], [-6.614, 6.683, 13.474], [-9.221, 9.413, 13.583], [-11.538, 11.58, 13.56], [-4.284, 4.418, 13.641], [-2.721, 8.337, 14.288], [-4.977, 11.001, 14.216], [2.092, 3.683, 14.333], [-7.587, 13.244, 14.376], [-0.254, 6.061, 14.478], [-3.04, 5.738, 15.268], [-10.29, 12.91, 15.222], [-5.497, 8.071, 15.199], [-0.674, 3.258, 15.271], [-7.876, 10.53, 15.336], [-5.511, 5.656, 16.063], [-0.662, 0.838, 16.096], [-10.307, 10.493, 16.115], [-7.902, 8.094, 16.102], [-3.046, 3.333, 16.142], [-3.538, 7.693, 16.805], [-5.871, 10.036, 16.793], [-8.352, 12.508, 16.859], [1.317, 2.853, 16.819], [-1.075, 5.273, 16.861], [-3.449, 10.12, 17.642], [-5.876, 12.505, 17.638], [-8.264, 14.929, 17.677], [1.368, 5.31, 17.642], [-1.071, 7.73, 17.645], [-4.789, 6.39, 18.523], [-7.177, 8.814, 18.533], [-9.594, 11.189, 18.562], [0.035, 1.588, 18.541], [-2.371, 4.005, 18.57], [-4.734, 8.83, 19.339], [-7.142, 11.245, 19.342], [-9.554, 13.649, 19.366], [0.089, 4.023, 19.342], [-2.353, 6.462, 19.344], [-6.748, 6.856, 20.089], [-9.122, 9.232, 20.11], [-11.551, 11.663, 20.116], [-1.923, 2.033, 20.102], [-4.334, 4.451, 20.11], [-2.783, 8.407, 20.892], [-5.184, 10.793, 20.884], [-7.579, 13.205, 20.89], [2.027, 3.588, 20.898], [-0.382, 5.995, 20.873], [-5.462, 8.125, 21.789], [-7.854, 10.532, 21.802], [-10.264, 12.931, 21.813], [-0.642, 3.323, 21.786], [-3.058, 5.728, 21.808], [-5.52, 5.683, 22.581], [-7.915, 8.073, 22.589], [-10.304, 10.471, 22.583], [-0.706, 0.875, 22.581], [-3.096, 3.255, 22.577], [-3.518, 7.696, 23.345], [-5.888, 10.079, 23.336], [-8.302, 12.49, 23.352], [1.31, 2.882, 23.337], [-1.086, 5.265, 23.332], [-3.454, 10.134, 24.163], [-5.866, 12.524, 24.146], [-8.252, 14.943, 24.132], [1.348, 5.317, 24.15], [-1.058, 7.719, 24.11], [-4.797, 6.414, 25.041], [-7.183, 8.803, 25.038], [-9.566, 11.227, 25.052], [0.024, 1.588, 25.022], [-2.364, 3.989, 25.038], [-4.753, 8.879, 25.874], [-7.099, 11.223, 25.881], [-9.57, 13.705, 25.838], [0.09, 4.025, 25.871], [-2.342, 6.431, 25.816]]}}, {"contact_face": "(001)", "contact_strains_percent": [0.8, -6.9], "area_angstrom2": 96.3, "formula": "Ge50Pd60Se54Zn50", "electron_barrier_eV": 1.22, "hole_barrier_eV": 1.07, "interface_energy_J_per_m2": 1.04, "rough_electron_barriers_at_the_semiconductors_upper_and_lower_faces_from_the_field_in_its_middle_eV": [1.31, 1.13], "k_mesh": [4, 4, 1], "largest_force_eV_per_angstrom": 0.095, "relaxation_settled": true, "thickest_mixed_layer_angstrom": 0.0, "contact_atoms": 110, "contact_atoms_over_3.6_angstrom_from_the_semiconductors": 83, "structure_from_the_learned_potential": {"lattice_angstrom": [[4.007, 8.015, 0.0], [-8.015, 8.015, 0.0], [1.657, -7.448, 43.126]], "species": ["Pd", "Pd", "Pd", "Pd", "Pd", "Ge", "Ge", "Ge", "Ge", "Ge", "Ge", "Ge", "Ge", "Ge", "Ge", "Pd", "Pd", "Pd", "Pd", "Pd", "Pd", "Pd", "Pd", "Pd", "Pd", "Zn", "Zn", "Se", "Se", "Se", "Se", "Se", "Se", "Zn", "Zn", "Zn", "Zn", "Zn", "Zn", "Se", "Se", "Se", "Se", "Se", "Se", "Zn", "Zn", "Zn", "Zn", "Zn", "Zn", "Se", "Se", "Se", "Se", "Se", "Se", "Zn", "Zn", "Zn", "Zn", "Zn", "Zn", "Se", "Se", "Se", "Se", "Se", "Se", "Zn", "Zn", "Zn", "Zn", "Zn", "Zn", "Se", "Se", "Se", "Se", "Se", "Se", "Zn", "Zn", "Zn", "Zn", "Zn", "Zn", "Se", "Se", "Se", "Se", "Se", "Se", "Zn", "Zn", "Zn", "Zn", "Zn", "Zn", "Se", "Se", "Se", "Se", "Se", "Se", "Zn", "Zn", "Zn", "Zn", "Zn", "Zn", "Se", "Se", "Se", "Se", "Se", "Se", "Zn", "Zn", "Zn", "Zn", "Zn", "Zn", "Se", "Se", "Se", "Se", "Se", "Se", "Pd", "Pd", "Pd", "Pd", "Pd", "Pd", "Pd", "Pd", "Pd", "Pd", "Ge", "Ge", "Ge", "Ge", "Ge", "Ge", "Ge", "Ge", "Ge", "Ge", "Pd", "Pd", "Pd", "Pd", "Pd", "Pd", "Pd", "Pd", "Pd", "Pd", "Ge", "Ge", "Ge", "Ge", "Ge", "Ge", "Ge", "Ge", "Ge", "Ge", "Pd", "Pd", "Pd", "Pd", "Pd", "Pd", "Pd", "Pd", "Pd", "Pd", "Ge", "Ge", "Ge", "Ge", "Ge", "Ge", "Ge", "Ge", "Ge", "Ge", "Pd", "Pd", "Pd", "Pd", "Pd", "Pd", "Pd", "Pd", "Pd", "Pd", "Ge", "Ge", "Ge", "Ge", "Ge", "Ge", "Ge", "Ge", "Ge", "Ge", "Pd", "Pd", "Pd", "Pd", "Pd"], "cartesian_positions_angstrom": [[-3.493, 7.24, -16.58], [-0.269, 8.848, -16.565], [-2.58, 13.728, -16.491], [-1.125, 2.462, -16.45], [-5.871, 12.118, -16.442], [-1.104, 6.477, -15.81], [-3.502, 11.464, -15.745], [-6.769, 9.866, -15.697], [2.099, 8.13, -15.673], [-4.26, 4.91, -15.652], [-4.281, 8.79, -14.825], [-1.074, 10.377, -14.757], [-3.269, 15.218, -14.646], [-1.839, 3.876, -14.515], [1.542, 5.513, -14.508], [-1.945, 8.116, -14.207], [1.179, 9.623, -14.028], [-4.976, 6.544, -14.003], [0.516, 3.319, -13.874], [-4.112, 13.006, -13.906], [-3.15, 10.524, -13.493], [-0.662, 5.771, -13.514], [2.666, 7.39, -13.346], [-6.233, 8.995, -13.378], [-0.022, 12.021, -13.257], [-0.119, 8.061, -12.358], [-3.608, 8.035, -12.228], [0.053, 1.986, -11.629], [-4.11, 13.94, -11.48], [-4.021, 5.85, -11.376], [0.067, 10.227, -11.322], [-3.979, 10.118, -11.134], [-0.036, 5.995, -11.088], [-2.11, 14.049, -10.061], [-1.865, 2.0, -10.029], [-6.172, 10.03, -9.976], [2.097, 5.945, -9.894], [-1.937, 10.08, -9.807], [-2.061, 5.967, -9.794], [-6.035, 8.005, -8.571], [2.043, 8.024, -8.558], [-1.998, 12.11, -8.488], [-1.989, 3.938, -8.474], [-6.025, 11.98, -8.472], [-2.008, 8.028, -8.467], [-8.005, 8.01, -7.104], [0.042, 8.015, -7.107], [-4.047, 8.03, -7.101], [-4.01, 12.014, -7.079], [0.002, 12.023, -7.071], [0.008, 4.008, -7.05], [0.002, 1.986, -5.661], [0.005, 6.025, -5.666], [-0.002, 10.01, -5.671], [-4.006, 6.024, -5.674], [-4.011, 10.015, -5.663], [-4.01, 14.029, -5.671], [-6.011, 6.011, -4.25], [-6.011, 10.018, -4.25], [2.004, 6.011, -4.25], [-2.004, 2.004, -4.25], [-2.004, 6.011, -4.25], [-2.004, 10.018, -4.25], [-6.011, 8.014, -2.834], [-6.011, 12.022, -2.834], [2.004, 8.014, -2.834], [-2.004, 4.007, -2.834], [-2.004, 8.014, -2.834], [-2.004, 12.022, -2.834], [-4.007, 4.007, -1.417], [-4.007, 8.014, -1.417], [-4.007, 12.022, -1.417], [-8.014, 8.014, -1.417], [0.0, 4.007, -1.417], [0.0, 8.014, -1.417], [-4.007, 6.011, 0.0], [-4.007, 10.018, 0.0], [-4.007, 14.025, 0.0], [0.0, 2.004, 0.0], [0.0, 6.011, 0.0], [0.0, 10.018, 0.0], [-2.004, 2.004, 1.417], [-2.004, 6.011, 1.417], [-2.004, 10.018, 1.417], [-6.011, 6.011, 1.417], [-6.011, 10.018, 1.417], [2.004, 6.011, 1.417], [-2.004, 4.007, 2.834], [-2.004, 8.014, 2.834], [-2.004, 12.022, 2.834], [-6.011, 8.014, 2.834], [-6.011, 12.022, 2.834], [2.004, 8.014, 2.834], [-8.014, 8.014, 4.25], [0.0, 4.007, 4.25], [0.0, 8.014, 4.25], [-4.007, 4.007, 4.25], [-4.007, 8.014, 4.25], [-4.007, 12.022, 4.25], [0.014, 2.011, 5.675], [-0.03, 6.004, 5.677], [0.021, 10.014, 5.66], [-4.03, 6.008, 5.661], [-3.994, 10.025, 5.657], [-4.02, 14.025, 5.669], [-1.983, 9.993, 7.07], [1.985, 5.968, 7.082], [-1.992, 2.029, 7.093], [-5.981, 10.068, 7.088], [-2.043, 5.96, 7.1], [-6.028, 6.056, 7.095], [-1.988, 12.024, 8.439], [2.017, 8.002, 8.452], [-2.076, 7.978, 8.474], [-5.984, 8.085, 8.509], [-2.043, 3.986, 8.577], [1.962, 4.008, 8.57], [-0.016, 7.932, 9.789], [-3.964, 12.046, 9.879], [-0.024, 0.053, 9.885], [-0.084, 12.082, 10.001], [-4.02, 8.037, 10.027], [-0.063, 3.972, 10.046], [-3.38, 14.104, 11.099], [-0.441, 9.871, 11.128], [0.352, 6.05, 11.337], [-4.297, 10.135, 11.383], [-3.61, 6.035, 11.455], [-0.442, 1.904, 11.526], [-5.623, 6.932, 12.926], [1.183, 10.34, 12.967], [-2.138, 8.754, 12.936], [0.279, 3.918, 13.044], [-4.553, 13.535, 13.174], [-6.332, 9.628, 13.195], [1.956, 7.787, 13.52], [-0.895, 6.32, 13.565], [-3.413, 11.052, 13.645], [-4.152, 4.725, 13.631], [-3.629, 15.654, 14.071], [-0.988, 10.51, 14.188], [-4.272, 8.69, 14.197], [-1.828, 4.073, 14.301], [1.386, 5.551, 14.429], [0.703, 2.81, 15.215], [-1.758, 7.834, 15.237], [1.469, 9.431, 15.282], [-5.05, 6.245, 15.291], [-4.185, 12.63, 15.4], [-4.988, 10.289, 16.041], [-1.807, 11.913, 16.062], [-2.609, 5.534, 16.081], [0.596, 7.118, 16.152], [-0.283, 0.647, 16.201], [-3.012, 14.312, 16.875], [-1.329, 3.126, 16.811], [-3.807, 7.903, 16.79], [1.686, 4.602, 16.868], [-0.614, 9.507, 16.779], [2.623, 6.907, 17.609], [-3.733, 3.787, 17.533], [-6.156, 8.597, 17.565], [-0.593, 5.417, 17.61], [-2.956, 10.205, 17.558], [-2.241, 12.748, 18.587], [-0.658, 1.527, 18.619], [-3.054, 6.356, 18.576], [-5.458, 11.104, 18.589], [0.15, 7.982, 18.594], [-4.624, 13.428, 19.374], [1.016, 10.277, 19.336], [-5.397, 7.055, 19.348], [0.185, 3.832, 19.363], [-2.201, 8.661, 19.336], [2.184, 7.84, 20.116], [-4.199, 4.655, 20.092], [-6.616, 9.439, 20.11], [-0.998, 6.265, 20.105], [-3.403, 11.049, 20.097], [-3.456, 15.141, 20.846], [-1.853, 3.95, 20.863], [-4.245, 8.738, 20.856], [1.342, 5.523, 20.862], [-1.045, 10.365, 20.848], [-4.18, 12.59, 21.87], [1.425, 9.411, 21.864], [-4.978, 6.192, 21.869], [0.624, 2.97, 21.864], [-1.78, 7.814, 21.859], [-1.828, 11.898, 22.626], [-0.227, 0.662, 22.61], [-2.617, 5.495, 22.624], [-5.027, 10.281, 22.608], [0.573, 7.094, 22.604], [-3.026, 14.287, 23.376], [-1.421, 3.085, 23.373], [-3.808, 7.892, 23.382], [1.77, 4.668, 23.36], [-0.628, 9.509, 23.366], [2.626, 6.97, 24.1], [-3.79, 3.816, 24.138], [-6.178, 8.564, 24.111], [-0.572, 5.4, 24.128], [-2.984, 10.205, 24.155], [-2.279, 12.759, 25.187], [-0.67, 1.529, 25.129], [-3.02, 6.354, 25.168], [-5.467, 11.112, 25.112], [0.135, 7.965, 25.105], [-4.668, 13.406, 25.853], [0.979, 10.282, 25.892], [-5.367, 7.048, 25.887], [0.209, 3.846, 25.878], [-2.195, 8.674, 25.939]]}, "structure_relaxed_in_r2scan": {"lattice_angstrom": [[4.007, 8.015, 0.0], [-8.015, 8.015, 0.0], [1.636, -7.445, 43.136]], "species": ["Pd", "Pd", "Pd", "Pd", "Pd", "Ge", "Ge", "Ge", "Ge", "Ge", "Ge", "Ge", "Ge", "Ge", "Ge", "Pd", "Pd", "Pd", "Pd", "Pd", "Pd", "Pd", "Pd", "Pd", "Pd", "Zn", "Zn", "Se", "Se", "Se", "Se", "Se", "Se", "Zn", "Zn", "Zn", "Zn", "Zn", "Zn", "Se", "Se", "Se", "Se", "Se", "Se", "Zn", "Zn", "Zn", "Zn", "Zn", "Zn", "Se", "Se", "Se", "Se", "Se", "Se", "Zn", "Zn", "Zn", "Zn", "Zn", "Zn", "Se", "Se", "Se", "Se", "Se", "Se", "Zn", "Zn", "Zn", "Zn", "Zn", "Zn", "Se", "Se", "Se", "Se", "Se", "Se", "Zn", "Zn", "Zn", "Zn", "Zn", "Zn", "Se", "Se", "Se", "Se", "Se", "Se", "Zn", "Zn", "Zn", "Zn", "Zn", "Zn", "Se", "Se", "Se", "Se", "Se", "Se", "Zn", "Zn", "Zn", "Zn", "Zn", "Zn", "Se", "Se", "Se", "Se", "Se", "Se", "Zn", "Zn", "Zn", "Zn", "Zn", "Zn", "Se", "Se", "Se", "Se", "Se", "Se", "Pd", "Pd", "Pd", "Pd", "Pd", "Pd", "Pd", "Pd", "Pd", "Pd", "Ge", "Ge", "Ge", "Ge", "Ge", "Ge", "Ge", "Ge", "Ge", "Ge", "Pd", "Pd", "Pd", "Pd", "Pd", "Pd", "Pd", "Pd", "Pd", "Pd", "Ge", "Ge", "Ge", "Ge", "Ge", "Ge", "Ge", "Ge", "Ge", "Ge", "Pd", "Pd", "Pd", "Pd", "Pd", "Pd", "Pd", "Pd", "Pd", "Pd", "Ge", "Ge", "Ge", "Ge", "Ge", "Ge", "Ge", "Ge", "Ge", "Ge", "Pd", "Pd", "Pd", "Pd", "Pd", "Pd", "Pd", "Pd", "Pd", "Pd", "Ge", "Ge", "Ge", "Ge", "Ge", "Ge", "Ge", "Ge", "Ge", "Ge", "Pd", "Pd", "Pd", "Pd", "Pd"], "cartesian_positions_angstrom": [[-3.446, 7.263, -16.591], [-0.269, 8.854, -16.564], [-2.593, 13.704, -16.486], [-1.094, 2.462, -16.426], [-5.829, 12.15, -16.406], [-1.085, 6.496, -15.814], [-3.482, 11.443, -15.75], [-6.727, 9.884, -15.673], [2.12, 8.137, -15.63], [-4.237, 4.912, -15.647], [-4.265, 8.785, -14.832], [-1.068, 10.411, -14.781], [-3.213, 15.241, -14.658], [-1.839, 3.89, -14.525], [1.551, 5.62, -14.503], [-1.926, 8.147, -14.226], [1.156, 9.626, -14.009], [-4.944, 6.552, -14.009], [0.554, 3.374, -13.904], [-4.108, 13.034, -13.939], [-3.157, 10.541, -13.483], [-0.665, 5.8, -13.5], [2.77, 7.454, -13.266], [-6.184, 9.021, -13.325], [-0.019, 12.023, -13.237], [-0.257, 8.064, -12.306], [-3.44, 8.009, -12.217], [0.032, 1.921, -11.691], [-4.129, 13.876, -11.471], [-4.078, 5.866, -11.376], [0.087, 10.209, -11.311], [-3.996, 10.069, -11.132], [-0.064, 5.981, -11.068], [-2.136, 14.056, -10.057], [-1.864, 1.982, -10.012], [-6.202, 10.0, -9.991], [2.073, 5.93, -9.899], [-1.942, 10.072, -9.808], [-2.106, 5.966, -9.798], [-6.052, 8.0, -8.561], [2.048, 8.008, -8.556], [-2.009, 12.104, -8.494], [-1.998, 3.932, -8.477], [-6.041, 11.958, -8.487], [-2.013, 8.023, -8.464], [-8.012, 8.003, -7.09], [0.042, 8.01, -7.109], [-4.055, 8.028, -7.102], [-4.02, 12.002, -7.087], [-0.009, 12.016, -7.071], [-0.0, 4.005, -7.052], [-0.0, 1.988, -5.661], [0.006, 6.02, -5.67], [-0.002, 10.007, -5.673], [-4.007, 6.02, -5.678], [-4.014, 10.011, -5.666], [-4.012, 14.016, -5.673], [-6.011, 6.011, -4.25], [-6.011, 10.018, -4.25], [2.004, 6.011, -4.25], [-2.004, 2.004, -4.25], [-2.004, 6.011, -4.25], [-2.004, 10.018, -4.25], [-6.011, 8.014, -2.834], [-6.011, 12.022, -2.834], [2.004, 8.014, -2.834], [-2.004, 4.007, -2.834], [-2.004, 8.014, -2.834], [-2.004, 12.022, -2.834], [-4.007, 4.007, -1.417], [-4.007, 8.014, -1.417], [-4.007, 12.022, -1.417], [-8.014, 8.014, -1.417], [0.0, 4.007, -1.417], [0.0, 8.014, -1.417], [-4.007, 6.011, 0.0], [-4.007, 10.018, 0.0], [-4.007, 14.025, 0.0], [0.0, 2.004, 0.0], [0.0, 6.011, 0.0], [0.0, 10.018, 0.0], [-2.004, 2.004, 1.417], [-2.004, 6.011, 1.417], [-2.004, 10.018, 1.417], [-6.011, 6.011, 1.417], [-6.011, 10.018, 1.417], [2.004, 6.011, 1.417], [-2.004, 4.007, 2.834], [-2.004, 8.014, 2.834], [-2.004, 12.022, 2.834], [-6.011, 8.014, 2.834], [-6.011, 12.022, 2.834], [2.004, 8.014, 2.834], [-8.014, 8.014, 4.25], [0.0, 4.007, 4.25], [0.0, 8.014, 4.25], [-4.007, 4.007, 4.25], [-4.007, 8.014, 4.25], [-4.007, 12.022, 4.25], [0.015, 2.009, 5.675], [-0.024, 6.001, 5.68], [0.023, 10.01, 5.661], [-4.025, 6.006, 5.661], [-3.995, 10.023, 5.658], [-4.02, 14.023, 5.67], [-1.982, 9.982, 7.068], [1.989, 5.961, 7.087], [-1.989, 2.016, 7.095], [-5.982, 10.058, 7.088], [-2.039, 5.945, 7.1], [-6.024, 6.052, 7.093], [-1.973, 12.014, 8.43], [2.022, 7.991, 8.464], [-2.083, 7.964, 8.473], [-5.988, 8.075, 8.516], [-2.039, 3.971, 8.579], [1.972, 3.997, 8.571], [-0.026, 7.9, 9.78], [-3.947, 11.999, 9.871], [-0.021, 0.034, 9.902], [-0.082, 12.075, 10.01], [-4.026, 8.002, 10.033], [-0.06, 3.97, 10.042], [-3.37, 14.066, 11.094], [-0.418, 9.851, 11.127], [0.388, 6.036, 11.35], [-4.23, 10.094, 11.387], [-3.583, 6.014, 11.471], [-0.437, 1.877, 11.582], [-5.592, 6.929, 12.868], [1.232, 10.354, 12.925], [-2.197, 8.777, 12.823], [0.266, 3.93, 12.987], [-4.581, 13.508, 13.136], [-6.304, 9.646, 13.227], [1.959, 7.782, 13.589], [-0.922, 6.338, 13.582], [-3.43, 11.054, 13.694], [-4.127, 4.71, 13.676], [-3.607, 15.624, 14.014], [-0.992, 10.482, 14.155], [-4.276, 8.674, 14.212], [-1.799, 4.065, 14.322], [1.37, 5.543, 14.442], [0.72, 2.857, 15.203], [-1.776, 7.893, 15.198], [1.44, 9.441, 15.289], [-5.056, 6.252, 15.281], [-4.204, 12.65, 15.389], [-4.994, 10.306, 16.056], [-1.816, 11.921, 16.025], [-2.573, 5.562, 16.08], [0.537, 7.112, 16.145], [-0.269, 0.67, 16.105], [-3.028, 14.324, 16.866], [-1.35, 3.117, 16.815], [-3.816, 7.914, 16.806], [1.713, 4.63, 16.912], [-0.626, 9.528, 16.811], [2.614, 6.948, 17.578], [-3.744, 3.802, 17.507], [-6.174, 8.605, 17.539], [-0.589, 5.412, 17.627], [-2.95, 10.215, 17.561], [-2.24, 12.772, 18.571], [-0.654, 1.528, 18.583], [-3.048, 6.368, 18.571], [-5.443, 11.113, 18.604], [0.15, 7.982, 18.596], [-4.636, 13.451, 19.364], [1.008, 10.291, 19.32], [-5.395, 7.075, 19.322], [0.192, 3.836, 19.36], [-2.202, 8.672, 19.349], [2.204, 7.871, 20.108], [-4.203, 4.675, 20.083], [-6.639, 9.442, 20.107], [-1.009, 6.271, 20.118], [-3.379, 11.081, 20.096], [-3.448, 15.135, 20.847], [-1.855, 3.952, 20.856], [-4.257, 8.764, 20.847], [1.344, 5.536, 20.858], [-1.032, 10.373, 20.859], [-4.183, 12.591, 21.871], [1.416, 9.41, 21.853], [-4.99, 6.199, 21.852], [0.619, 2.976, 21.865], [-1.784, 7.818, 21.867], [-1.822, 11.897, 22.627], [-0.231, 0.651, 22.597], [-2.632, 5.489, 22.613], [-5.042, 10.279, 22.607], [0.574, 7.087, 22.585], [-3.025, 14.281, 23.39], [-1.443, 3.074, 23.364], [-3.823, 7.893, 23.373], [1.771, 4.67, 23.378], [-0.618, 9.503, 23.384], [2.616, 6.975, 24.101], [-3.801, 3.83, 24.149], [-6.187, 8.576, 24.115], [-0.585, 5.405, 24.11], [-2.98, 10.207, 24.164], [-2.27, 12.773, 25.22], [-0.672, 1.547, 25.116], [-3.033, 6.385, 25.168], [-5.463, 11.12, 25.132], [0.144, 7.954, 25.12], [-4.658, 13.412, 25.846], [0.967, 10.29, 25.874], [-5.362, 7.068, 25.883], [0.199, 3.851, 25.83], [-2.164, 8.692, 25.949]]}}, {"contact_face": "(110)", "contact_strains_percent": [0.9, -6.6], "area_angstrom2": 80.3, "formula": "Ge32Pd38Se45Zn41", "electron_barrier_eV": 1.3, "hole_barrier_eV": 0.99, "interface_energy_J_per_m2": 1.02, "rough_electron_barriers_at_the_semiconductors_upper_and_lower_faces_from_the_field_in_its_middle_eV": [1.36, 1.24], "k_mesh": [4, 4, 1], "largest_force_eV_per_angstrom": 0.099, "relaxation_settled": true, "thickest_mixed_layer_angstrom": 0.4, "contact_atoms": 70, "contact_atoms_over_3.6_angstrom_from_the_semiconductors": 49, "structure_from_the_learned_potential": {"lattice_angstrom": [[4.007, 8.015, 0.0], [-8.015, 4.007, 0.0], [-3.246, -2.203, 38.81]], "species": ["Pd", "Pd", "Pd", "Pd", "Ge", "Ge", "Ge", "Ge", "Pd", "Pd", "Pd", "Pd", "Ge", "Ge", "Ge", "Pd", "Ge", "Pd", "Pd", "Pd", "Zn", "Pd", "Se", "Se", "Se", "Se", "Se", "Zn", "Zn", "Zn", "Zn", "Zn", "Se", "Se", "Se", "Se", "Se", "Zn", "Zn", "Zn", "Zn", "Zn", "Se", "Se", "Se", "Se", "Se", "Zn", "Zn", "Zn", "Zn", "Zn", "Se", "Se", "Se", "Se", "Se", "Zn", "Zn", "Zn", "Zn", "Zn", "Se", "Se", "Se", "Se", "Se", "Zn", "Zn", "Zn", "Zn", "Zn", "Se", "Se", "Se", "Se", "Se", "Zn", "Zn", "Zn", "Zn", "Zn", "Se", "Se", "Se", "Se", "Se", "Zn", "Zn", "Zn", "Zn", "Zn", "Se", "Se", "Se", "Se", "Se", "Zn", "Zn", "Zn", "Zn", "Zn", "Se", "Se", "Se", "Se", "Se", "Pd", "Pd", "Pd", "Pd", "Pd", "Ge", "Ge", "Ge", "Ge", "Pd", "Pd", "Pd", "Pd", "Ge", "Ge", "Ge", "Ge", "Pd", "Pd", "Pd", "Pd", "Ge", "Ge", "Ge", "Ge", "Pd", "Pd", "Pd", "Pd", "Ge", "Ge", "Ge", "Ge", "Pd", "Pd", "Pd", "Pd", "Ge", "Ge", "Ge", "Ge", "Pd", "Pd", "Pd", "Pd", "Ge", "Ge", "Ge", "Ge"], "cartesian_positions_angstrom": [[-3.593, 1.945, -16.488], [-1.532, 5.988, -16.383], [-7.545, 3.935, -16.368], [-5.615, 7.913, -16.303], [-5.537, 5.463, -15.863], [0.481, 7.583, -15.68], [-5.564, 2.834, -15.279], [0.396, 4.839, -15.13], [-3.485, 4.3, -14.947], [0.312, 2.325, -14.915], [2.426, 6.431, -14.848], [-1.669, 8.372, -14.857], [-4.181, 8.512, -14.286], [-2.169, 2.317, -14.282], [-2.219, 6.09, -13.852], [-5.037, 6.281, -13.636], [-0.49, 0.439, -13.349], [-3.02, 10.56, -13.402], [0.945, 8.298, -13.203], [-0.844, 4.186, -13.051], [-4.634, 3.836, -12.619], [-2.987, 7.808, -12.309], [0.051, 6.15, -11.615], [-0.097, 2.167, -11.446], [-0.002, 9.895, -11.353], [-4.114, 5.851, -11.156], [-3.897, 9.924, -11.135], [1.927, 5.972, -10.03], [-1.833, 6.04, -9.998], [-2.028, 2.038, -9.93], [-6.169, 6.066, -9.876], [-1.92, 9.964, -9.779], [1.998, 7.996, -8.567], [-1.98, 4.047, -8.534], [1.957, 4.048, -8.496], [-6.014, 4.032, -8.49], [-1.967, 7.944, -8.443], [3.983, 7.996, -7.103], [-3.992, 4.042, -7.1], [-4.018, 8.006, -7.093], [0.052, 8.01, -7.068], [-0.024, 4.008, -7.058], [0.008, 10.036, -5.682], [-4.01, 6.02, -5.659], [-4.012, 10.011, -5.674], [-0.007, 1.987, -5.673], [0.005, 6.011, -5.649], [2.004, 6.011, -4.25], [-2.004, 2.004, -4.25], [-2.004, 6.011, -4.25], [-2.004, 10.018, -4.25], [-6.011, 6.011, -4.25], [2.004, 8.014, -2.834], [-2.004, 4.007, -2.834], [-2.004, 8.014, -2.834], [-6.011, 4.007, -2.834], [-6.011, 8.014, -2.834], [-4.007, 8.014, -1.417], [0.0, 0.0, -1.417], [0.0, 4.007, -1.417], [0.0, 8.014, -1.417], [-4.007, 4.007, -1.417], [-4.007, 10.018, 0.0], [0.0, 2.004, 0.0], [0.0, 6.011, 0.0], [0.0, 10.018, 0.0], [-4.007, 6.011, 0.0], [-2.004, 6.011, 1.417], [-2.004, 10.018, 1.417], [-6.011, 6.011, 1.417], [2.004, 6.011, 1.417], [-2.004, 2.004, 1.417], [-2.004, 8.014, 2.834], [-6.011, 4.007, 2.834], [-6.011, 8.014, 2.834], [2.004, 8.014, 2.834], [-2.004, 4.007, 2.834], [0.0, 4.007, 4.25], [0.0, 8.014, 4.25], [-4.007, 4.007, 4.25], [-4.007, 8.014, 4.25], [0.0, 0.0, 4.25], [0.004, 6.014, 5.647], [0.018, 10.011, 5.665], [-4.022, 6.022, 5.67], [-4.007, 10.009, 5.673], [-0.007, 2.0, 5.672], [-1.996, 6.023, 7.058], [1.995, 6.007, 7.083], [-1.983, 9.988, 7.072], [-6.027, 6.053, 7.099], [-1.998, 1.964, 7.12], [-5.997, 4.004, 8.441], [-1.991, 4.025, 8.46], [-1.985, 7.991, 8.52], [1.961, 7.96, 8.546], [1.884, 4.046, 8.554], [-4.07, 8.041, 9.836], [-3.99, 11.977, 9.851], [-4.011, 3.947, 9.86], [-0.138, 4.128, 10.052], [-0.04, 7.918, 10.077], [-3.496, 9.99, 11.208], [-3.541, 2.0, 11.186], [-4.108, 6.036, 11.2], [0.046, 1.933, 11.286], [-0.176, 5.994, 11.638], [-6.025, 5.821, 12.801], [-2.384, 6.65, 13.015], [1.535, 4.761, 13.225], [-4.432, 3.005, 13.276], [-0.533, 0.704, 13.392], [-4.533, 10.273, 13.376], [-2.401, 4.366, 13.811], [-4.536, 7.543, 14.051], [-2.668, 1.573, 14.116], [-2.615, 9.128, 14.66], [-0.547, 3.129, 14.834], [1.497, 7.206, 14.751], [-4.388, 5.234, 14.981], [-1.061, 7.166, 15.04], [-6.933, 5.254, 15.129], [0.68, 5.093, 15.617], [-5.374, 3.038, 15.581], [-3.907, 11.188, 16.083], [-1.876, 5.122, 16.331], [-0.01, 9.077, 16.288], [-5.924, 7.167, 16.355], [-1.952, 2.634, 16.798], [-3.863, 8.741, 16.772], [-3.962, 6.018, 17.336], [2.026, 7.97, 17.186], [-1.939, 7.543, 17.771], [0.06, 1.52, 17.728], [-4.016, 3.553, 17.728], [2.083, 5.569, 17.78], [-0.479, 5.571, 18.353], [-6.583, 3.517, 18.272], [-0.788, 9.475, 18.812], [1.204, 3.442, 18.804], [-1.393, 3.449, 19.255], [-3.374, 9.424, 19.345], [0.645, 7.497, 19.336], [-5.419, 5.423, 19.376], [-1.298, 1.025, 19.896], [-3.329, 6.976, 19.882], [-3.436, 4.255, 20.336], [2.557, 6.27, 20.334], [-1.382, 5.79, 20.888], [-7.391, 3.817, 20.868], [-3.353, 1.82, 20.986], [-5.408, 7.833, 20.913], [-0.007, 3.817, 21.486], [-1.91, 9.873, 21.399], [-0.245, 7.705, 21.88], [-6.276, 5.741, 21.9]]}, "structure_relaxed_in_r2scan": {"lattice_angstrom": [[4.007, 8.015, 0.0], [-8.015, 4.007, 0.0], [-3.24, -2.208, 38.809]], "species": ["Pd", "Pd", "Pd", "Pd", "Ge", "Ge", "Ge", "Ge", "Pd", "Pd", "Pd", "Pd", "Ge", "Ge", "Ge", "Pd", "Ge", "Pd", "Pd", "Pd", "Zn", "Pd", "Se", "Se", "Se", "Se", "Se", "Zn", "Zn", "Zn", "Zn", "Zn", "Se", "Se", "Se", "Se", "Se", "Zn", "Zn", "Zn", "Zn", "Zn", "Se", "Se", "Se", "Se", "Se", "Zn", "Zn", "Zn", "Zn", "Zn", "Se", "Se", "Se", "Se", "Se", "Zn", "Zn", "Zn", "Zn", "Zn", "Se", "Se", "Se", "Se", "Se", "Zn", "Zn", "Zn", "Zn", "Zn", "Se", "Se", "Se", "Se", "Se", "Zn", "Zn", "Zn", "Zn", "Zn", "Se", "Se", "Se", "Se", "Se", "Zn", "Zn", "Zn", "Zn", "Zn", "Se", "Se", "Se", "Se", "Se", "Zn", "Zn", "Zn", "Zn", "Zn", "Se", "Se", "Se", "Se", "Se", "Pd", "Pd", "Pd", "Pd", "Pd", "Ge", "Ge", "Ge", "Ge", "Pd", "Pd", "Pd", "Pd", "Ge", "Ge", "Ge", "Ge", "Pd", "Pd", "Pd", "Pd", "Ge", "Ge", "Ge", "Ge", "Pd", "Pd", "Pd", "Pd", "Ge", "Ge", "Ge", "Ge", "Pd", "Pd", "Pd", "Pd", "Ge", "Ge", "Ge", "Ge", "Pd", "Pd", "Pd", "Pd", "Ge", "Ge", "Ge", "Ge"], "cartesian_positions_angstrom": [[-3.561, 1.921, -16.401], [-1.546, 5.981, -16.419], [-7.521, 3.949, -16.385], [-5.617, 7.916, -16.332], [-5.505, 5.462, -15.901], [0.443, 7.554, -15.663], [-5.561, 2.826, -15.262], [0.404, 4.867, -15.139], [-3.477, 4.293, -14.927], [0.36, 2.366, -14.933], [2.449, 6.473, -14.909], [-1.674, 8.365, -14.814], [-4.203, 8.524, -14.293], [-2.138, 2.36, -14.218], [-2.194, 6.071, -13.862], [-5.052, 6.297, -13.65], [-0.498, 0.468, -13.407], [-3.052, 10.585, -13.399], [0.946, 8.322, -13.208], [-0.784, 4.19, -13.023], [-4.681, 3.801, -12.659], [-3.022, 7.778, -12.297], [0.048, 6.153, -11.592], [-0.102, 2.126, -11.438], [-0.021, 9.89, -11.334], [-4.151, 5.841, -11.178], [-3.886, 9.906, -11.116], [1.932, 5.962, -10.025], [-1.851, 6.042, -10.011], [-2.044, 2.035, -9.935], [-6.191, 6.05, -9.864], [-1.916, 9.959, -9.756], [1.992, 7.993, -8.562], [-1.984, 4.047, -8.538], [1.956, 4.035, -8.487], [-6.016, 4.024, -8.467], [-1.975, 7.932, -8.431], [3.971, 7.991, -7.1], [-3.986, 4.042, -7.097], [-4.025, 8.001, -7.089], [0.052, 8.004, -7.065], [-0.029, 4.009, -7.059], [0.008, 10.035, -5.684], [-4.009, 6.016, -5.658], [-4.012, 10.007, -5.673], [-0.008, 1.988, -5.675], [0.004, 6.007, -5.647], [2.004, 6.011, -4.25], [-2.004, 2.004, -4.25], [-2.004, 6.011, -4.25], [-2.004, 10.018, -4.25], [-6.011, 6.011, -4.25], [2.004, 8.014, -2.834], [-2.004, 4.007, -2.834], [-2.004, 8.014, -2.834], [-6.011, 4.007, -2.834], [-6.011, 8.014, -2.834], [-4.007, 8.014, -1.417], [0.0, 0.0, -1.417], [0.0, 4.007, -1.417], [0.0, 8.014, -1.417], [-4.007, 4.007, -1.417], [-4.007, 10.018, 0.0], [0.0, 2.004, 0.0], [0.0, 6.011, 0.0], [0.0, 10.018, 0.0], [-4.007, 6.011, 0.0], [-2.004, 6.011, 1.417], [-2.004, 10.018, 1.417], [-6.011, 6.011, 1.417], [2.004, 6.011, 1.417], [-2.004, 2.004, 1.417], [-2.004, 8.014, 2.834], [-6.011, 4.007, 2.834], [-6.011, 8.014, 2.834], [2.004, 8.014, 2.834], [-2.004, 4.007, 2.834], [0.0, 4.007, 4.25], [0.0, 8.014, 4.25], [-4.007, 4.007, 4.25], [-4.007, 8.014, 4.25], [0.0, 0.0, 4.25], [-0.004, 6.014, 5.649], [0.023, 10.01, 5.664], [-4.024, 6.025, 5.674], [-4.01, 10.01, 5.678], [-0.015, 2.001, 5.678], [-2.002, 6.023, 7.066], [1.986, 6.015, 7.083], [-1.979, 9.982, 7.069], [-6.032, 6.064, 7.102], [-2.004, 1.967, 7.13], [-5.985, 4.006, 8.423], [-2.008, 4.024, 8.477], [-1.992, 7.994, 8.522], [1.955, 7.964, 8.552], [1.875, 4.06, 8.557], [-4.083, 8.08, 9.847], [-3.971, 11.986, 9.829], [-4.033, 3.975, 9.886], [-0.15, 4.124, 10.067], [-0.056, 7.929, 10.084], [-3.479, 10.024, 11.212], [-3.55, 2.009, 11.2], [-4.125, 6.08, 11.222], [0.03, 1.921, 11.263], [-0.23, 6.004, 11.657], [-6.051, 5.87, 12.817], [-2.395, 6.626, 13.055], [1.498, 4.739, 13.207], [-4.517, 2.897, 13.302], [-0.478, 0.662, 13.402], [-4.543, 10.227, 13.374], [-2.438, 4.31, 13.777], [-4.529, 7.598, 14.055], [-2.624, 1.57, 14.022], [-2.588, 9.132, 14.678], [-0.515, 3.149, 14.769], [1.508, 7.217, 14.699], [-4.385, 5.236, 14.933], [-1.049, 7.181, 15.055], [-6.937, 5.254, 15.164], [0.665, 5.122, 15.622], [-5.41, 3.085, 15.636], [-3.929, 11.184, 16.12], [-1.887, 5.108, 16.296], [0.009, 9.139, 16.177], [-5.907, 7.186, 16.297], [-1.921, 2.636, 16.776], [-3.882, 8.748, 16.764], [-3.953, 6.026, 17.338], [1.986, 7.988, 17.182], [-1.906, 7.558, 17.683], [0.089, 1.528, 17.748], [-3.975, 3.553, 17.773], [2.055, 5.57, 17.778], [-0.506, 5.577, 18.365], [-6.528, 3.544, 18.26], [-0.767, 9.445, 18.793], [1.233, 3.436, 18.81], [-1.383, 3.451, 19.256], [-3.358, 9.432, 19.246], [0.644, 7.462, 19.371], [-5.377, 5.437, 19.406], [-1.309, 1.032, 19.883], [-3.272, 6.998, 19.886], [-3.418, 4.257, 20.346], [2.599, 6.263, 20.321], [-1.373, 5.765, 20.952], [-7.376, 3.827, 20.781], [-3.374, 1.811, 20.944], [-5.355, 7.829, 20.92], [0.049, 3.806, 21.447], [-1.95, 9.855, 21.392], [-0.234, 7.706, 21.892], [-6.278, 5.737, 21.92]]}}], "notes_on_the_results": {"notes": ["in cells 1, 2, 3 and 4 the two interfaces together are rich in the semiconductor's anions, as the search could choose among a face's endings and add atoms; a real contact with fewer to draw on could have another barrier", "the search could add or remove atoms at the chemical potentials given, as if from a reservoir, and the interface energy includes what that gained; had the two crystals been their only source, with pure elements left over, the same cells would give 1.66 J/m², or less if those elements reacted in turn", "the calculated gap is 0.2 to 0.4 eV narrower than the measured one"]}, "run_times": ["structure search with the learned potential PET-MAD, 4 runs (128 to 214 atoms): 773 to 1,328 s each on 16 vCPUs (AMD EPYC).", "r²SCAN relaxation in our DFT code, 2 runs (128 to 156 atoms): 117 to 219 s each on 16 vCPUs (AMD EPYC).", "r²SCAN single point in our DFT code (128 atoms): 1,000 s on 16 vCPUs (AMD EPYC).", "r²SCAN relaxation in our DFT code, 2 runs (212 to 214 atoms): 462 to 496 s each on 60 vCPUs (Intel Xeon).", "r²SCAN single point in our DFT code, 3 runs (156 to 214 atoms): 173 to 571 s each on 60 vCPUs (AMD EPYC, Intel Xeon)."]}